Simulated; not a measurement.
{"subject": "Diffusion of one Mo adatom on Mo(110) with Mn in a quarter of its top layer", "series": ["Adatoms on Mo(110) with Mn in a quarter of its top layer, in which the adatom changes", "Mo adatoms on Mo(110), with a solute in a quarter of its top layer, in which the solute changes"], "substrate": "The cell has Mn₄Mo₆₀ and one adatom, in 10.84 × 10.84 Å at 109°, and is 22.1 Å high. It was cut from the bcc crystal (a = 3.130 Å in PBEsol), with close-packed rows along x, and its lowest 32 atoms are held. The added element's arrangement is a chosen model, p(2×2), and wasn't compared with others, such as mixed, clustered or misfitted ones. In PBEsol the slab's moments of over 0.3 μB are all parallel. The clean slab was relaxed in each semilocal method, also from one random shake, which found nothing lower by over 0.02 eV. No other reconstruction was tried, whatever the real face does.", "method": {"PBEsol": "Plane-wave PAW in the DFT code, with a cutoff of 420 eV (the middle of a smooth one), 3 × 3 k-points centred on Γ, Gaussian smearing of 0.15 eV extrapolated to zero, and a dipole correction. Spin is collinear, with a free moment. Each site and saddle is converged to 0.03 eV/Å on DFT's own forces, and each saddle's DFT curvature along its path is negative or nearly zero, unless a doubt says otherwise. Forces had an SCF tolerance of 1e-6 eV an atom, which is looser than the default. Each energy had the default, and the program's search for lower electronic states. In a magnetic slab that search keeps the order of the slab's moments.", "r²SCAN+rVV10": "Converged in the same way at its own lattice constant (+0.4%), with a cutoff of 510 eV. Its points began at PBEsol's, and it had no search of its own for other sites or paths.", "RPBE": "Converged in the same way at its own lattice constant (+1.4%), with a cutoff of 420 eV. Its points began at PBEsol's, and it had no search of its own for other sites or paths.", "search": "The learned potential PET-OMat-S v1.0.0, corrected to this case's 25 PBEsol points, proposed the structures. From 13 unlike places it found 3 sites and traced 6 paths between sites, and 6 exchanges with one surface atom, of which DFT followed the lowest if it came within about 0.6 eV of the hops. Every energy here is DFT's, but which sites a saddle joins, and the stability of each point in other directions, rest on that corrected potential.", "left_out": "The energies have no zero-point or thermal part, and no spin–orbit coupling. The cell is neutral, and the surface has no defects but those named."}, "known_errors": ["No measurement on a strained, capped, alloyed or partly covered metal was compared. Against 87 measured barriers on flat faces, mostly of metals, r²SCAN+rVV10's median error is 26% (0.08 eV), more often too high than too low, which misses our mark of 20%. Between cases that share an adatom or a substrate and differ by over 0.1 eV, it has the right order in 169 of 186 pairs, with a mean error of 47% of the mean difference. The measurements have errors too, and those of different laboratories sometimes differ severalfold. On the 67 that all three have, the median errors are 25% in r²SCAN+rVV10, 26% in PBEsol and 19% in RPBE.", "Against 26 measured adsorption energies of metal atoms, nearly all on metals, r²SCAN+rVV10's median error is 26% (0.53 eV; always guessing the measured median gives 15%), and it binds too strongly in 21. That misses our mark of 10%.", "A harder search from other starts, begun on another potential, was made for 24 random cases of this sort. It changed none of 31 barriers by over 0.03 eV, and 2 more had a value in only one of the searches. Rearranged structures are only met by chance, and it met one over 0.1 eV below the usual search's lowest in 1 of those cases. In one its lowest site was 1.6 eV (20%) higher.", "In 15 random cases on flat metals, two more layers with a finer k-mesh and more vacuum changed barriers by a mean of 0.01 eV (2% of their mean size) and at most 0.03 eV, and adsorption energies by a mean of 0.04 eV (1% or less of their mean size) and at most 0.14 eV. In 1 case the larger cell gave no barrier. In one more the two cells' lowest sites were unlike structures, 2.8 eV apart.", "In 11 random cases on flat metals, a wider cell changed barriers by a mean of 0.01 eV (3% of their mean size) and at most 0.07 eV, and adsorption energies by a mean of 0.04 eV (1% of their mean size) and at most 0.11 eV. In one more the two cells' lowest sites were unlike structures, 1.1 eV apart."], "meanings": "An adsorption energy is from the clean slab and the free atom, and is negative where the atom binds. A barrier for hopping is the highest saddle on the lowest route that was found from the adatom's lowest site to a copy of it, less that site's energy. A structure counts as rearranged, and not as a site, if an atom of the slab has left its place, or if the adatom lies over 2 Å below where it would touch the slab from above (by covalent radii). In an exchange the adatom takes a surface atom's place, and that atom becomes the adatom. Its barrier also counts from the lowest site.", "energies_eV": {"barrier for hopping, in the easiest direction": {"PBEsol": 1.106, "r²SCAN+rVV10": 0.399, "RPBE": 0.698}, "barrier for exchange with a surface atom": {"PBEsol": 1.282, "r²SCAN+rVV10": 2.112, "RPBE": 1.666}, "adsorption energy": {"PBEsol": -6.204, "r²SCAN+rVV10": -4.452, "RPBE": -4.644}}, "agreement_between_methods": ["The barrier for hopping spans 0.707 eV among these 3 methods, or 96% of their mean size.", "The adsorption energy spans 1.752 eV among these 3 methods, or 34% of their mean size.", "Of the easiest hop and exchange, the easiest hop is lower in PBEsol, r²SCAN+rVV10 and RPBE.", "They agree on the sign of each energy that more than one of them gives."], "rates_per_second": {"about": "At 25, 100, 250 and 400 °C, for crossing one copy of that saddle from the site that its barrier counts from, by transition-state theory with no tunnelling or recrossing. Every method takes PBEsol's prefactors, which treat the adatom alone, on a held slab, as a quantum harmonic oscillator. The prefactors haven't been checked against measurements, and an error of 0.1 eV in a barrier changes a rate 49-fold at 25 °C and 5.6-fold at 400 °C.", "hopping, in the easiest direction": {"prefactor": "2.2e12, 2.2e12, 2.2e12, 2.2e12 (from vibrations of 2.8, 3.3 and 6.6 THz at the site, and 3.8 and 7.1 THz across the saddle)", "PBEsol": "4.5e-7, 2.6e-3, 5.0e1, 1.2e4", "r²SCAN+rVV10": "4.0e5, 9.2e6, 3.2e8, 2.3e9", "RPBE": "3.6e0, 8.4e2, 4.2e5, 1.3e7", "fastest_over_slowest": "8.9e11, 3.5e9, 6.5e6, 2.0e5"}, "exchange with a surface atom": {"prefactor": "2.2e12, 2.2e12, 2.2e12, 2.2e12 (assumed to be that for hopping in the easiest direction, so these rates may be tenfold off or more)", "PBEsol": "4.8e-10, 1.1e-5, 1.0e0, 5.7e2", "r²SCAN+rVV10": "4.5e-24, 6.7e-17, 1.0e-8, 3.5e-4", "RPBE": "1.5e-16, 7.1e-11, 2.0e-4, 7.6e-1", "fastest_over_slowest": "1.1e14, 1.6e11, 9.9e7, 1.6e6"}}, "routes_in_PBEsol": {"barrier for hopping, in the easiest direction": "Routes of this height span the whole plane. On the corrected potential one of them has 3 moves, of 3.1, 1.1 and 1.5 Å, and advances by (-5.4, 0.0) Å.", "barrier for exchange with a surface atom": "On the corrected potential the Mo atom that is pushed out ends 4.5 Å from where the adatom was."}, "sites_and_saddles_in_PBEsol": {"lowest site": {"place": "0.4 Å from a long bridge (the lattice's own site)", "nearest_neighbours_A": "1 Mn at 2.16, 1 Mo at 2.58, 2 Mo at 2.61", "height_over_the_clean_slab's_outermost_atom_A": 1.52, "most_displaced_atom_of_the_slab": "Mn, by 0.22 Å", "adatom's_Bader_charge_e": -0.06, "adatom's_Hirshfeld_moment_muB_along_the_top_layer's": -0.01, "change_in_the_work_function_eV": -0.29, "atoms_around_the_adatom_A": "Mo 0.00 0.00 0.00; Mn -0.79 -1.11 -1.68; Mo 1.21 1.71 -1.50; Mo 1.97 -0.90 -1.46; Mo -1.51 1.56 -1.46; Mo 0.23 0.33 -3.62; Mo 0.22 -3.44 -1.50; Mo -3.32 -0.94 -1.50"}, "saddle of the hop": {"energy_over_the_lowest_site_eV": 1.106, "place": "a short bridge", "nearest_neighbours_A": "1 Mo at 2.28, 1 Mo at 2.33", "height_over_the_clean_slab's_outermost_atom_A": 1.79, "most_displaced_atom_of_the_slab": "Mn, by 0.14 Å", "adatom's_Bader_charge_e": -0.06, "adatom's_Hirshfeld_moment_muB_along_the_top_layer's": -0.05, "change_in_the_work_function_eV": -0.29, "adatom's_rough_share_of_the_motion_along_the_path": 0.95, "atoms_around_the_adatom_A": "Mo 0.00 0.00 0.00; Mo 0.50 -1.35 -1.77; Mo -0.43 1.40 -1.81; Mn -2.17 -1.21 -1.74; Mo 2.24 1.22 -1.71; Mo -3.11 1.32 -1.75; Mn 3.23 -1.28 -1.84; Mo 1.42 0.03 -3.88; Mo -1.31 0.00 -3.93"}, "saddle of the exchange": {"energy_over_the_lowest_site_eV": 1.282, "nearest_neighbours_A": "1 Mn at 2.13, 1 Mo at 2.34, 1 Mo at 2.53", "height_over_the_clean_slab's_outermost_atom_A": 0.66, "most_displaced_atom_of_the_slab": "Mo, by 1.02 Å, with its neighbours 1 Mn at 2.22, 1 Mo at 2.34, 1 Mo at 2.58, 1 Mo at 2.80 Å", "adatom's_Bader_charge_e": -0.08, "adatom's_Hirshfeld_moment_muB_along_the_top_layer's": -0.02, "change_in_the_work_function_eV": 0.01, "adatom's_rough_share_of_the_motion_along_the_path": 0.45, "atoms_around_the_adatom_A": "Mo 0.00 0.00 0.00; Mn -0.17 1.95 -0.83; Mo 1.13 -2.03 -0.31; Mo -2.06 -1.31 -0.66; Mo 2.51 1.42 -0.62; Mo -1.10 0.10 -2.73; Mo 1.53 0.12 -2.61; Mo -2.76 1.32 -0.64; Mo -0.20 -2.48 -2.73; Mo 3.50 -1.07 -0.63; Mo 0.73 2.71 -2.84; Mo -1.10 -3.79 -0.65"}}, "clean_surface": {"work_function_eV": {"PBEsol": 4.61, "r²SCAN+rVV10": 4.63, "RPBE": 4.33}, "top_layer's_d_band_centre_from_the_Fermi_level_eV": {"PBEsol": {"Mn": -0.44, "Mo": -0.19}}, "largest_Hirshfeld_moment_of_an_atom_muB": {"PBEsol": 2.71, "r²SCAN+rVV10": 3.72, "RPBE": 3.26}}, "free_atom": {"moment_muB": {"PBEsol": 6.0, "r²SCAN+rVV10": 6.0, "RPBE": 6.0}}, "run_times": ["r²SCAN+rVV10 relaxation of a bulk metal in the DFT code (1 atoms): 9 s on 8 vCPUs (AMD EPYC).", "r²SCAN+rVV10 relaxation of a clean slab (64 atoms): 978 s on 16 vCPUs (AMD EPYC).", "PBEsol relaxation of a bulk metal in the DFT code (1 atoms): 7 s on 8 vCPUs (AMD EPYC).", "PBEsol relaxation of a clean slab, 2 runs (64 atoms): 43 to 471 s each on 16 vCPUs (AMD EPYC).", "search for sites and paths on the learned potential PET-OMat-S v1.0.0 (65 atoms): 214 s on 8 vCPUs (Intel Xeon).", "PBEsol single points that steer the search in the DFT code, 8 runs (65 atoms): 190 to 642 s each on 16 vCPUs (AMD EPYC).", "search for sites and paths on the learned potential PET-OMat-S v1.0.0, corrected to the DFT points so far, 3 runs (65 atoms): 245 to 331 s each on 8 vCPUs (AMD EPYC, Intel Xeon).", "PBEsol points that settle a minimum, and its search for lower states, in the DFT code (65 atoms): 503 s on 16 vCPUs (AMD EPYC).", "PBEsol points that settle a saddle, and its search for lower states, in the DFT code, 2 runs (65 atoms): 540 to 587 s each on 16 vCPUs (AMD EPYC).", "PBEsol single point of a clean slab, with the search for lower states, in the DFT code (64 atoms): 823 s on 16 vCPUs (AMD EPYC).", "PBEsol states of a free atom in the DFT code (1 atoms): 10 s on 8 vCPUs (AMD EPYC).", "PBEsol single points for the adatom's vibrations in the DFT code, 2 runs (65 atoms): 234 to 252 s each on 16 vCPUs (AMD EPYC).", "r²SCAN+rVV10 single point of a clean slab, with the search for lower states, in the DFT code (64 atoms): 1,138 s on 16 vCPUs (AMD EPYC).", "r²SCAN+rVV10 states of a free atom in the DFT code (1 atoms): 32 s on 8 vCPUs (AMD EPYC).", "r²SCAN+rVV10 points that settle a minimum, and its search for lower states, in the DFT code (65 atoms): 2,360 s on 16 vCPUs (AMD EPYC).", "r²SCAN+rVV10 points that settle a saddle, and its search for lower states, in the DFT code, 2 runs (65 atoms): 1,264 to 1,332 s each on 16 vCPUs (AMD EPYC).", "RPBE relaxation of a bulk metal in the DFT code (1 atoms): 7 s on 8 vCPUs (AMD EPYC).", "RPBE relaxation of a clean slab, 2 runs (64 atoms): 44 to 506 s each on 16 vCPUs (AMD EPYC).", "RPBE single point of a clean slab, with the search for lower states, in the DFT code (64 atoms): 485 s on 16 vCPUs (AMD EPYC).", "RPBE states of a free atom in the DFT code (1 atoms): 9 s on 8 vCPUs (AMD EPYC).", "RPBE points that settle a minimum, and its search for lower states, in the DFT code (65 atoms): 703 s on 16 vCPUs (AMD EPYC).", "RPBE points that settle a saddle, and its search for lower states, in the DFT code, 2 runs (65 atoms): 614 to 767 s each on 16 vCPUs (AMD EPYC)."]}